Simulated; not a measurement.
{"formula": "Ca2Ge3O8", "space_group": "C2/m", "property": "point defect", "of": {"defect": "Ca on Ge's site", "site": ["Ge", "4h", 0, 0.2642, 0.5]}, "method": {"name": "r²SCAN supercell at one k-point, searched from several starting structures in PBEsol, corrected for its size, and set against HSE06's band edges", "program": "VASP 6.6.1, with our DFT code for the band edges and the permittivity, and pydefect 0.10.1 for the correction", "known_error": "This sort of defect wasn't checked systematically, but donors' levels deeper than 0.1 eV were 0.4 eV from measured ones on average, and anion vacancies' 0.6 eV, and localised holes were up to 0.8 eV too deep; formation energies were 0.5 eV off for Schottky and Frenkel pairs, nearly all in halides, and a like calculation of neutral oxygen vacancies was 0.8 eV off."}, "notes": ["Charges from 0 to −2 were calculated, in a supercell of 78 atoms whose images lie 9.8 Å apart. There, at one mean-value k-point, away from Γ, VASP relaxed nine defect structures with PBEsol, and then, with r²SCAN, the best at each charge that the defect held. A relaxation stops, often at its first step in the second functional, once it is predicted to gain under 4 meV more in the first or 8 meV in the second, and that gain is counted. One that runs out of steps may have up to 50 meV left. The size correction (after Kumagai and Oba) uses a static permittivity of 8.2 to 12.4 by axis. Of two sites it is on the one that is lowest at a charge of −2, by 1.16 eV in PBEsol. Its other charges were started only there, and on another site its levels may differ.", "The remaining notes are on the crystal's structure and ground state.", "The gap in r²SCAN is typically 20 to 30% too narrow, by our tests."], "caution": "Some of these results are doubtful; see the notes after them.", "values": {"host_band_gap_eV": 5.06, "stable_charges": [0, -1, -2], "further_charges_may_be_stable": true, "transition_levels": [{"charges": "0/-1", "above_valence_band_eV": null, "below_conduction_band_eV": null}, {"charges": "-1/-2", "above_valence_band_eV": 2.0, "below_conduction_band_eV": 3.06, "kind": "hole localised at the defect"}], "formation_energy_with_fermi_level_at_valence_band_top_eV": {"0": null, "-1": 5.93, "-2": 7.93}, "formation_energy_with_fermi_level_in_mid_gap_eV": 2.88, "growth_for_these_energies": {"favours_the_defect": "most", "chemical_potentials_from_elements_at_0_K_eV": {"Ca": -5.98, "Ge": -3.4}, "in_equilibrium_with": ["the phases into which the crystal would decompose, in its place", "O₂ gas at 1000 K and 1 bar", "solid CaGe₂O₅ from the Materials Project", "solid CaGeO₃ from the Materials Project"]}, "opposite_growth": {"chemical_potentials_from_elements_at_0_K_eV": {"Ca": -4.28, "Ge": 0.0}, "in_equilibrium_with": ["the phases into which the crystal would decompose, in its place", "elemental Ge", "solid CaGe₂O₅ from the Materials Project", "solid CaGeO₃ from the Materials Project"], "adds_to_formation_energy_eV": 1.7}, "unpaired_electrons": {"-1": 1, "-2": 0}, "capture_of_a_carrier": {"charge_before": -1, "captures": "electron", "zero_phonon_line_eV": 3.06, "relaxation_energy_eV": 1.35, "mean_phonon_energy_meV": 64, "huang_rhys_factor": 21.2, "classical_barrier_to_nonradiative_capture_eV": 0.53, "emission_peak_if_radiative_eV": 1.7, "emission_width_at_300_K_eV": 0.75}}, "structure": {"cell": {"a": 11.143, "b": 5.88, "c": 4.92, "beta": 110.17}, "sites": [["Ca", "4i", 0.2771, 0, 0.8354], ["Ge", "2a", 0, 0, 0], ["Ge", "4h", 0, 0.2642, 0.5], ["O", "4i", 0.0972, 0, 0.4031], ["O", "4i", 0.3948, 0, 0.5387], ["O", "8j", 0.0983, 0.2205, 0.8899]], "relaxed_in": "r²SCAN", "starting_structure": "a calculated one from the Open Quantum Materials Database"}, "ground_state": {"method": "r²SCAN", "program": "our DFT code", "energy_above_hull_meV_per_atom": 18, "magnetic_order": "none"}, "notes_on_the_results": {"notes": ["Aligned by the mean electrostatic potential, HSE06's valence-band top lies 0.85 eV below r²SCAN's, and its conduction-band bottom 0.35 eV above r²SCAN's, whose gap is 3.87 eV with the supercell's settings. Unless it is said below, a deep level stays put while those edges move, so its depth changes by that edge's shift.", "The level (0/−1) isn't given: a further hole may well be held like the one before it, but this method can't show how deeply. At the level (−1/−2) the hole is localised on a pair of O that were 2.58 Å apart. Its energy is taken from the orbital that it empties, in the distorted cell with that orbital filled, since r²SCAN would spread it out, and moves with the valence-band top from r²SCAN to HSE06. It isn't known whether the defect can turn positive.", "At a charge of −2, it has 6 O at 2.22 to 2.36 Å, where Ge had 6 O at 1.87 to 2.04 Å. At a charge of −1 the defect has the localised hole. It is shared by two O, which close from 2.58 to 2.27 Å and hold 55% and 33% of its orbital.", "These energies put the crystal 18 meV per atom above its competing phases of other formulas, which is within the functional's error, so it is taken as level with them, which narrows the chemical potentials' range or fixes them.", "At a charge of −1 the defect can capture an electron from the conduction-band bottom, which frees 3.06 eV. The atoms then move, by 2.3 amu^½ Å in mass-weighted distance, and give 1.35 eV to phonons, so the emission peaks at 1.70 eV. Of that relaxation, 0.37 eV is the correction for the cell's size, mostly for the ions' polarisation beyond it. The motion and its forces are only those within the cell. By the forces that set off that motion, the phonons' mean energy is 64 meV, and so the Huang–Rhys factor is 21. That makes the band 0.69 eV wide at half its height in the cold, and 0.75 eV at 300 K. The two states' parabolas cross 0.53 eV up, which is the classical barrier to capture without light. Any error in HSE06's gap passes into these energies. Stiff modes rule the phonons' mean energy, so the Huang–Rhys factor is a lower bound. In our tests in GaN, this method's emission peaks were 0.15 to 0.9 eV too low.", "These further numbers aren't settled. A state at a charge of 0 isn't counted, since this method can't put a further, loosely held hole on the same footing as the trapped first one. If it is counted, then by r²SCAN's own states, at 0, −1 and −2, without the trapped one, (0/−1) lies 0.87 eV above the valence-band top.", "By this method a hole also traps itself in the perfect crystal, by 0.81 eV, so no more than the rest of its depth binds it to the defect.", "These numbers aren't settled, and are only for information. With the Fermi level at the valence-band top, the formation energy came out at 5.69 eV or less at a charge of 0. A bound isn't a run's energy, but that of the next charge with a weakly bound carrier added.", "O₂ is taken as no richer than at 1000 K and 1 bar, and all else is at 0 K. With the Fermi level less than 1.09 eV below the conduction-band bottom its energy is below zero, so it would form until it had pushed the Fermi level back.", "Only the nearest neighbours are listed, so longer bonds may be left out. HSE06 often makes so wide a gap too narrow, by a few tenths of an eV or, in the widest, by over 2 eV, so levels may lie further from one edge or both than is given, and one just inside the true gap may be missed. The edges' error also passes into the formation energies of charged states, and of those with a shallow or localised carrier."]}, "run_times": {"this_property": ["Our DFT code, r²SCAN single point (13 atoms, 60 k-points): 5 s on 4 vCPUs (Intel Xeon).", "Our DFT code, HSE06 single point with band energies (13 atoms, 32 k-points, bands at 4 k-points): 42 s on 16 vCPUs (AMD EPYC).", "Our DFT code, r²SCAN single point with band energies (13 atoms, 135 k-points, bands at 4 k-points): 11 s on 4 vCPUs (AMD EPYC).", "Our DFT code, r²SCAN DFPT Γ-point phonons, permittivity and Born charges with their ground state (13 atoms, 60 k-points, further k-points of its own for the field's response): 46 s on 4 vCPUs (Intel Xeon 6975P-C).", "pydefect, finite-size charge corrections, 16 runs: 2 to 5 s each on 4 vCPUs (AMD EPYC), summing to 49 s.", "Its runs, timed or not, include those on the perfect crystal, and any on an element, but not those behind its hull of competing phases."]}}